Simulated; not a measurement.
{"formula": "Ag2InGaSe4", "space_group": "I-4", "property": "point defect", "of": {"defect": "Er on Ag's site", "site": ["Ag", "2a", 0, 0, 0]}, "method": {"name": "HSE06 supercell at one k-point, with the atoms held where r²SCAN+rVV10 left them after a search in PBEsol, and corrected for its size, with the 4f electrons of Er held in the core, as many as Er³⁺ has", "program": "VASP 6.6.1, with our DFT code for the band gap and the permittivities, and pydefect 0.10.1 for the correction", "known_error": "This sort of defect wasn't checked systematically, but donors' levels deeper than 0.1 eV were 0.3 eV from measured ones on average, and anion vacancies' 0.5 eV; any level at which the 4f shell of Er gains or loses an electron is missing, and so is any charge that needs one."}, "notes": ["Charges from +2 to 0 were calculated, in a supercell of 48 atoms whose images lie 11.1 Å apart. There, at one mean-value k-point, away from Γ, VASP relaxed twelve defect structures with PBEsol, and then, with r²SCAN+rVV10, the best at each charge that the defect held. A relaxation stops, often at its first step in the second functional, once it is predicted to gain under 4 meV more in the first or 8 meV in the second, and that gain is counted. One that runs out of steps may have up to 50 meV left. The size correction (after Kumagai and Oba) uses a static permittivity of 10.7 to 11.0 by axis. Of two sites it is on the one that is lowest at a charge of +2, by 0.02 eV in PBEsol. Its other charges were started only there, and on another site its levels may differ.", "Only the nearest neighbours are listed, so longer bonds may be left out.", "A shallow level's depth isn't the hybrid's own, since the model takes its mass and permittivity from the study in r²SCAN.", "The remaining notes are on the crystal's structure and ground state.", "r²SCAN+rVV10 puts Cu's and Ag's filled d levels too high, so such a compound's gap is typically 0.6 to 1.1 eV too narrow, and can close."], "caution": "Some of these results are doubtful; see the notes after them.", "structure": {"cell": {"a": 6.048, "c": 11.377}, "sites": [["Ag", "2a", 0, 0, 0], ["Ag", "2c", 0, 0.5, 0.25], ["In", "2b", 0, 0, 0.5], ["Ga", "2d", 0, 0.5, 0.75], ["Se", "8g", 0.2316, 0.2643, 0.6312]], "relaxed_in": "r²SCAN+rVV10", "starting_structure": "a calculated one from the Materials Project"}, "values": {"host_band_gap_eV": 1.18, "stable_charges": [2, 1, 0], "further_charges_may_be_stable": true, "transition_levels": [{"charges": "+2/+1", "above_valence_band_eV": 1.14, "below_conduction_band_eV": 0.05, "kind": "shallow donor"}, {"charges": "+1/0", "above_valence_band_eV": 1.17, "below_conduction_band_eV": 0.01, "kind": "shallow donor"}]}, "ground_state": {"method": "r²SCAN+rVV10", "program": "our DFT code", "energy_above_hull_meV_per_atom": 1, "magnetic_order": "none"}, "notes_on_the_results": {"notes": ["VASP then ran HSE06 on three of the defect's structures and on the perfect cell, with the atoms held. Those are the states that were stable in r²SCAN or might become so, and the hybrid hasn't tested any other charge. The valence-band top is the perfect cell's highest level, moved by r²SCAN's step from its k-point to the true top, and the gap of 1.2 eV is HSE06's by our DFT code.", "As the Fermi level rises through the gap, the defect's charge goes from +2 to +1, then 0. (+2/+1) is shallow: no deeper state of its electron was found, and a hydrogen-like model with a calculated band mass of 0.1 free-electron masses binds it by roughly 0.048 eV. (+1/0) is shallow: no deeper state of its electron was found, and a hydrogen-like model with a calculated band mass of 0.1 free-electron masses binds it by roughly 0.012 eV. No negative state was found to be stable in the gap.", "Counting from the valence-band top, the study from r²SCAN+rVV10's energies, in the same gap, has (+2/+1) shallow, about 0.048 eV from the conduction-band bottom by a hydrogen-like model; (+1/0) shallow, about 0.012 eV from the conduction-band bottom by a hydrogen-like model.", "At a charge of +2, it has 4 Se at 2.69 Å, where Ag had 4 Se at 2.63 Å.", "In HSE06 some of the charge is in a band at a charge of +1, so that state is left out.", "The 4f electrons of Er are held in the core, so any band edge, level or trapping that they would bring is left out. No run was made at a negative charge, since the search stops where PBEsol shows no level of the defect's own for more electrons, so such a state isn't ruled out.", "These further numbers aren't settled. A state at a charge of +1 isn't counted, since some of the charge is in a band. If it is counted, then by HSE06's own states, at +2, +1 and 0, (+2/+1) lies 0.50 eV inside the conduction band. The energy of so spread an electron depends on the cell. At its one k-point, the perfect crystal's lowest empty level lies 1.06 eV above the conduction-band bottom, and the electron gains up to 0.10 eV by exchange with itself."]}, "run_times": {"this_property": ["Our DFT code, r²SCAN single point, 2 runs (8 atoms): 7 s (4×4×4 k-mesh) and 19 s (200 k-points) on 4 vCPUs (AMD EPYC).", "Our DFT code, r²SCAN single point with band energies, 2 runs (8 atoms, 5×5×5 k-mesh): 12 s (bands at 3 k-points) and 23 s (bands at 97 k-points) on 4 vCPUs (AMD EPYC).", "Our DFT code, HSE06 single point (8 atoms, 75 k-points): 30 s on 16 vCPUs (AMD EPYC).", "Our DFT code, r²SCAN single point with band energies (8 atoms, 5×5×5 k-mesh, bands at 4 k-points): 10 s on 4 vCPUs (AMD EPYC).", "Our DFT code, r²SCAN DFPT Γ-point phonons, permittivity and Born charges with their ground state (8 atoms, 200 k-points, further k-points of its own for the field's response): 5.1 min on 4 vCPUs (Intel Xeon 6975P-C).", "pydefect, finite-size charge corrections, 10 runs: 1 to 4 s each on 4 vCPUs, summing to 20 s.", "Its runs, timed or not, include those on the perfect crystal, and the semilocal search for the defect's structures."]}}